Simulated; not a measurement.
{"formula": "C7H7MnN7O", "space_group": "Cc", "property": "effective masses", "method": {"name": "r²SCAN+rVV10 without spin–orbit coupling or phonons, as the bare bands' conductivity masses, averaged over each edge's carriers at 300 K", "program": "The DFT code and BoltzTraP2 26.3.1", "known_error": "We have no test on magnets or on bands as narrow as its electrons' and holes', whose masses depend strongly on the functional, and whose real carriers often hop as small polarons."}, "notes": ["A carrier's mass is the harmonic mean over directions.", "The distance to the next band is the least at one k-point, among the states within 0.1 eV of the edge.", "The moments are held in their order, which a real crystal may have lost at 300 K. Another order, even of nearly the same energy, can halve or double a heavy mass.", "Coordinates of k are in the reciprocal axes of the conventional cell.", "The remaining notes are on the crystal's structure and ground state.", "r²SCAN makes azides too stable beside N₂. So an azide can seem stable though the real one would release energy by giving off N₂.", "Without a U, the gap in r²SCAN+rVV10 of a compound with moments on an open d shell can be several times too narrow.", "r²SCAN+rVV10 can choose the wrong magnetic order, or give one to a crystal that really has none."], "caution": "Some of these results are doubtful; see the notes after them.", "values": {"electron_mass_mₑ": 8.3, "electron_masses_by_direction_mₑ": {"at 5° from the normal to the ab plane": 4.7, "at 5° from a": 11, "along b": 17}, "electron_density_of_states_mass_mₑ": 7.0, "effective_density_of_conduction_states_at_300_K_per_cm3": 4.6e+20, "conduction_bottom_at": "Γ", "distance_to_the_next_conduction_band_of_its_spin_eV": 0.08, "hole_mass_mₑ": 21, "hole_masses_by_direction_mₑ": {"at 11° from the normal to the bc plane": 13, "along b": 28, "at 11° from c": 33}, "hole_density_of_states_mass_mₑ": 12, "effective_density_of_valence_states_at_300_K_per_cm3": 9.9e+20, "valence_top_at": "zone-boundary point k = (0, 1, 0)", "distance_to_the_next_valence_band_of_its_spin_eV": 0.15}, "structure": {"cell": {"a": 11.218, "b": 11.21, "c": 8.487, "beta": 115.63}, "sites": [["Mn", "4a", 0.0006, 0.173, 0.002], ["C", "4a", 0.0941, 0.3964, 0.5924], ["C", "4a", 0.1395, 0.4866, 0.521], ["C", "4a", 0.1601, 0.2878, 0.6313], ["C", "4a", 0.2498, 0.4656, 0.4904], ["C", "4a", 0.2698, 0.2742, 0.597], ["C", "4a", 0.3127, 0.0624, 0.7222], ["C", "4a", 0.35, 0.1632, 0.6388], ["O", "4a", 0.4473, 0.1585, 0.6073], ["N", "4a", 0.0471, 0.0594, 0.3421], ["N", "4a", 0.1018, 0.1153, 0.2762], ["N", "4a", 0.1893, 0.2243, 0.0212], ["N", "4a", 0.2949, 0.2356, 0.1372], ["N", "4a", 0.3133, 0.3617, 0.5265], ["N", "4a", 0.4026, 0.2456, 0.2479], ["N", "4a", 0.4929, 0.5062, 0.4112], ["H", "4a", 0.0097, 0.4102, 0.6204], ["H", "4a", 0.0921, 0.4271, 0.9907], ["H", "4a", 0.1269, 0.2164, 0.6884], ["H", "4a", 0.2143, 0.0285, 0.637], ["H", "4a", 0.2899, 0.466, 0.9366], ["H", "4a", 0.3055, 0.0927, 0.8403], ["H", "4a", 0.3843, -0.0096, 0.7548]], "relaxed_in": "r²SCAN+rVV10", "starting_structure": "a measured one from the Crystallography Open Database"}, "ground_state": {"method": "r²SCAN+rVV10", "program": "dft", "energy_above_hull_meV_per_atom": 319, "magnetic_order": "antiferromagnetic"}, "notes_on_the_results": {"notes": ["The gap of these bands, 1.12 eV, is well under HSE06's, 2.44, so their edges may be other states than the real ones, or have other shapes."]}, "run_times": {"this_property": ["r²SCAN+rVV10 single point with band energies, 5 runs (46 atoms, 100 k-points, spin-polarised): from 60 s (bands at 1 k-point) to 3.8 min (bands at 320 k-points) on 16 vCPUs (AMD EPYC), summing to 13 min.", "BoltzTraP2, band interpolation and Boltzmann transport (46 atoms, 8 bands, 326 irreducible k-points): 4 s on 4 vCPUs (AMD EPYC).", "Together these used 3.4 vCPU-hours."]}}